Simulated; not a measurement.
{"formula": "YCu6Ga6", "space_group": "Immm", "property": "Bader charges", "method": {"name": "r²SCAN, with Bader's analysis of the density", "program": "our DFT code", "known_error": "In our tests on over 100 crystals, our DFT code's and VASP's mean charges of an element differed by 0.01 e in the median, and by about 0.3 e at most, in perchlorates, where our DFT code's match a calculation with all the electrons."}, "notes": ["Sites are numbered by element in the order of the structure's list, and are given only where an element's atoms differ by 0.05 e or more.", "A Bader charge is not an oxidation state: in a salt it's usually smaller, and in an alloy it also counts how the atoms share the space.", "Our own script averages the atoms' charges, and gives any maximum of the density on a bond between two like atoms of a non-metal or metalloid to those atoms.", "Electrons between the atoms, as in an electride, count as an atom's unless the density has a maximum there."], "values": {"mean_charges_e": {"Y": 1.62, "Cu": -0.25, "Ga": -0.02}, "charges_of_unlike_sites_e": {"Ga1": -0.06, "Ga2": 0.05, "Ga3": -0.06}, "mean_basin_volumes_Å3": {"Y": 15.0, "Cu": 13.1, "Ga": 15.4}}, "structure": {"cell": {"a": 5.117, "b": 8.429, "c": 8.622}, "sites": [["Y", "2a", 0, 0, 0], ["Cu", "4h", 0, 0.2664, 0.5], ["Cu", "8k", 0.25, 0.25, 0.25], ["Ga", "4g", 0, 0.3474, 0], ["Ga", "4i", 0, 0, 0.3482], ["Ga", "4j", 0.5, 0, 0.1957]], "relaxed_in": "r²SCAN", "starting_structure": "a calculated one from the Alexandria database"}, "ground_state": {"method": "r²SCAN", "program": "our DFT code", "energy_above_hull_meV_per_atom": 0, "magnetic_order": "none"}, "run_times": {"this_property": ["Our DFT code, r²SCAN single point with Bader charges (13 atoms, 500 k-points): 20 s on 16 vCPUs (AMD EPYC)."]}}